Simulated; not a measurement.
{"formula": "Y3Co2Ag", "space_group": "P4/mmm", "property": "magnetic moments under pressure", "method": {"name": "r²SCAN, from cells of slightly less and more volume with the shape and atoms relaxed, at 0 K", "program": "dft", "known_error": "In our tests of r²SCAN on three strongly magnetic metals, the net moment's fall with pressure was within 12% of the measured one in two of them, but three times too small in YFe₂, and in 29 crystals whose d ln m/d ln V was 1 or more, another meta-GGA found no magnetic order in half, and typically differed by a factor of two in the rest."}, "notes": ["The remaining notes are on the crystal's structure and ground state.", "r²SCAN can give a metal moments that are too large, or that the real one lacks, and can choose the wrong order."], "values": {"log_moment_slope_with_log_volume": 1.13, "hydrostatic_bulk_modulus_GPa": 72.9}, "structure": {"cell": {"a": 3.429, "c": 10.695}, "sites": [["Y", "1a", 0, 0, 0], ["Y", "2g", 0, 0, 0.3123], ["Co", "2h", 0.5, 0.5, 0.1621], ["Ag", "1d", 0.5, 0.5, 0.5]], "relaxed_in": "r²SCAN", "starting_structure": "a calculated one from the Alexandria database"}, "ground_state": {"method": "r²SCAN", "program": "dft", "energy_above_hull_meV_per_atom": 0, "magnetic_order": "antiferromagnetic"}, "notes_on_the_results": {"notes": ["With 2% less and more volume (steps of 0.02 in ln V), and the shape and atoms relaxed, in the same magnetic order, the pressure changes by +1.52 and −1.40 GPa, which is a bulk modulus of 72.9 GPa. Each 1% of volume changes a by 0.34% and c by 0.32%.", "The integral of the spin density's size, which is 0.82 μB per atom, changes by −2.30% when squeezed and by +2.22% when stretched, so d ln m/d ln V is 1.13."]}, "run_times": {"this_property": ["r²SCAN relaxation in a fixed cell, 5 runs (12 atoms, 392 k-points, spin-polarised): from 14 s (1 step) to 91 s (3 steps) on 16 vCPUs, summing to 3.8 min."]}}